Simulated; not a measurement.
{"material": "amorphous SiO₂/largely crystalline HfO₂ with an oxide layer of 75% Al and 25% Lu", "family": "dipole layers between amorphous silica and largely crystalline hafnia", "design": {"dopant": "Al", "codopant": "Lu", "share": 25}, "added_cations_1e14_per_cm2": {"Al": 5.44, "Lu": 1.81}, "method": "Learned potentials made this structure. NEP89 quenched the two films, and PET-MAD relaxed them, and then, with every mass set to 25 u, melted the middle of the stack at 5000 K, held it at 3200 K for 4.5 ps, cooled it to 1400 K in 9 ps and then to 100 K, and relaxed it. r²SCAN at 500 eV (PAW, Γ point, dipole correction) then relaxed it for up to 12 steps, towards 0.12 eV/Å. Atoms tagged 0 stayed where the potentials put them, and those tagged 2 moved as one body. The undoped stacks' and crystalline oxides' values were calculated beforehand in the DFT code, with the same PAW files. A threshold shift is the vacuum step of a blank, which is the same stack with a layer of HfO₂, less this stack's.", "check_against_measurements": "This method missed its check: for six elements, differences between mean shifts were 0.32 V off, where 0.25 was allowed and predicting no change gives 0.44. That supports a large change's direction, and not its size. The other quantities are unchecked. Measured with Al alone, in other stacks: +40 mV for each 10¹⁴/cm² (Suarez-Segovia et al., IEEE Electron Device Letters), and +0.12 V for 0.56 nm of its oxide (Zheng et al., IEEE Transactions on Electron Devices, 2022). No measured shift was compared for Lu.", "limits": "There is no silicon channel, gate metal or fixed charge, and the layer was put at the interface by hand. The potentials have no explicit long-range electrostatics. PET-MAD's energies favour large dipoles more than r²SCAN's do, so it probably exaggerates differences between layers. The slab's free faces can set its gap. The melt's height is fixed by an assumed volume for each oxide, which the added thickness mostly repeats.", "note": "This is one small glass. Its step scatters from glass to glass by 0.6 to 1.2 V, depending on the layer, so only the mean of many is a prediction. A state's shares are as the DFT code divides it among the atoms, and another division would give other shares.", "zero_of_the_shifts": "The blank only adds HfO₂ to HfO₂, which should shift nothing, yet its vacuum step lies 0.26 ± 0.05 V from that of the stack with no layer, for an unknown cause. So the zero of these shifts is unsure by about that much, and those from the blank were mostly more negative than the measured ones. This layer's mean shift is negative from the blank and positive from the stack with no layer, so the calculation doesn't show which way it moves a threshold.", "threshold_shift_of_all_cells_V": {"mean": -0.041, "standard_error": 0.077, "cells": 127, "mean_from_the_stack_with_no_layer": 0.223}, "r2SCAN": {"vacuum_step_hafnia_less_silica_eV": -0.779, "slab_gap_eV": 4.181, "highest_filled_state_shares": {"Si": 0.0, "O": 0.95, "Hf": 0.05, "Al": 0.0, "Lu": 0.0}, "lowest_empty_state_shares": {"Si": 0.07, "O": 0.62, "Hf": 0.2, "Al": 0.06, "Lu": 0.06}, "threshold_shift_V": -1.0, "largest_force_left_eV_per_angstrom": 0.067, "dopants": {"Al": {"effective_coordination_number": 4.03, "oxygen_bond_angstrom": 1.782, "share_of_its_oxygens_on_Si": 0.42, "share_of_its_oxygens_on_Hf": 0.42}, "Lu": {"effective_coordination_number": 4.88, "oxygen_bond_angstrom": 2.187, "share_of_its_oxygens_on_Si": 0.45, "share_of_its_oxygens_on_Hf": 0.45}}, "Si_O_Si_bridges": 42, "oxygens_on_one_Si": 12, "O_O_bonds": 0}, "structure_from_the_learned_potentials": {"cell_angstrom": [10.5, 10.5, 29.0], "elements": "Si O O Si O O O O O O O O O O Si O O O O Si O Si O Si O O O Si O O Si O Si Si O O O O O Si O O Si Si Si Si Si O O O O O O Si Si O O O Si Si Si Si O O O O O O Si Si O O O O O Hf O O Hf Hf O O O Hf Hf O Hf O Hf O O Hf O O O O O O O O O O Hf Hf O Hf O Hf Hf Hf O O Hf O O O O O O O O Hf O O O O O O Hf O O Hf O Hf Hf O Hf O Hf Hf Hf O O O O O O Al O O O Al O Lu Al O O O O O Al Al Lu Al", "tags": "01100000110010110111111101010010011001101110101111100110110000110000011012222112121222122211122222122121112111112111221112112121122211112221212211111111111111111111", "positions_angstrom": [[5.218, 5.362, 8.128], [1.069, 6.074, 11.703], [7.784, 3.754, 9.211], [4.324, 3.213, 6.239], [1.137, 1.319, 6.055], [6.629, 0.207, 6.257], [0.399, 10.289, 8.209], [4.559, 6.758, 7.569], [2.167, 4.309, 10.233], [2.288, 4.16, 13.04], [2.836, 3.386, 5.597], [2.194, 7.564, 6.785], [0.954, 8.256, 10.008], [7.838, 1.337, 8.375], [1.303, 3.189, 9.436], [8.886, 5.822, 10.302], [4.456, 1.588, 6.368], [9.103, 9.324, 9.951], [6.224, 6.749, 11.744], [8.723, 2.375, 12.619], [5.374, 5.402, 9.698], [4.481, 9.737, 9.507], [3.626, 0.023, 10.653], [5.289, 2.541, 11.66], [0.028, 6.51, 5.637], [9.851, 10.347, 12.314], [10.154, 7.907, 7.79], [0.915, 7.669, 11.516], [5.563, 3.87, 5.363], [4.366, 4.037, 7.662], [2.285, 4.767, 14.594], [4.326, 9.26, 6.416], [7.028, 4.199, 6.065], [9.104, 4.729, 9.181], [2.019, 8.448, 12.321], [3.38, 8.829, 8.781], [7.637, 2.713, 6.273], [5.618, 8.784, 10.133], [3.75, 2.569, 11.144], [1.472, 2.885, 6.334], [3.72, 5.864, 11.662], [7.472, 9.034, 11.976], [6.006, 8.424, 11.66], [0.607, 7.782, 6.467], [2.315, 5.044, 11.666], [0.201, 0.11, 6.588], [9.026, 9.22, 11.581], [5.744, 4.114, 11.956], [7.71, 1.623, 13.581], [8.778, 4.001, 13.181], [2.215, 0.676, 12.536], [1.792, 2.91, 7.925], [9.182, 0.542, 6.276], [5.236, 5.514, 11.278], [7.62, 2.244, 9.715], [9.522, 5.233, 7.686], [6.164, 1.994, 10.404], [1.486, 1.766, 10.237], [10.381, 8.952, 9.022], [7.81, 1.194, 6.773], [5.103, 0.162, 6.809], [3.623, 8.076, 7.356], [10.284, 3.637, 9.527], [8.601, 2.08, 11.041], [5.194, 0.178, 8.417], [0.514, 9.245, 5.752], [6.644, 5.122, 7.36], [0.252, 3.848, 5.86], [9.777, 5.136, 6.099], [2.741, 1.321, 11.116], [10.271, 2.192, 13.249], [8.309, 4.967, 5.377], [0.312, 4.95, 19.989], [5.554, 8.463, 21.812], [5.555, 5.744, 21.628], [2.057, 6.998, 23.21], [2.056, 5.745, 21.628], [2.03, 1.95, 16.748], [8.965, 5.678, 19.46], [5.552, 1.743, 23.201], [5.556, 9.412, 18.025], [3.802, 0.45, 23.566], [3.906, 9.724, 19.942], [7.303, 9.581, 22.098], [0.304, 4.336, 22.115], [2.051, 3.218, 21.819], [3.585, 8.556, 18.264], [7.3, 2.89, 23.635], [9.051, 1.743, 23.204], [9.053, 3.221, 21.823], [5.19, 1.575, 12.925], [3.991, 2.563, 16.77], [9.831, 7.826, 12.021], [7.303, 8.145, 23.632], [2.047, 0.495, 21.614], [9.058, 5.749, 21.634], [9.05, 0.496, 21.615], [2.056, 8.465, 21.811], [9.455, 7.356, 18.389], [0.301, 2.89, 23.637], [5.552, 0.492, 21.614], [4.051, 0.989, 15.579], [3.803, 4.333, 22.108], [0.482, 3.151, 17.32], [10.201, 1.995, 18.701], [5.636, 5.385, 19.558], [3.805, 8.147, 23.63], [2.168, 5.588, 19.452], [6.075, 0.963, 14.62], [0.344, 8.847, 18.253], [7.376, 4.385, 19.99], [3.826, 4.522, 20.021], [5.554, 6.997, 23.21], [3.577, 4.294, 15.535], [7.328, 9.796, 19.929], [4.525, 1.817, 18.498], [7.3, 0.448, 23.571], [3.807, 5.702, 23.583], [4.334, 6.666, 18.68], [9.066, 4.456, 17.901], [2.296, 6.357, 14.462], [3.804, 9.581, 22.094], [1.809, 7.536, 18.923], [1.897, 4.446, 17.882], [7.305, 5.702, 23.588], [3.516, 7.57, 16.528], [9.055, 8.468, 21.82], [7.344, 1.668, 18.769], [7.541, 3.148, 17.449], [5.554, 3.217, 21.816], [0.312, 5.702, 23.591], [2.05, 1.743, 23.202], [6.193, 2.385, 16.084], [5.507, 0.405, 19.443], [7.431, 8.422, 18.175], [6.748, 7.334, 16.639], [0.305, 9.583, 22.096], [0.299, 0.448, 23.571], [9.057, 7.0, 23.216], [9.03, 0.625, 19.47], [7.303, 4.335, 22.113], [3.071, 9.376, 14.544], [3.801, 2.891, 23.632], [0.308, 8.146, 23.63], [7.87, 7.046, 14.03], [7.111, 6.874, 19.398], [5.895, 4.438, 17.692], [3.206, 9.602, 12.798], [0.846, 4.162, 15.197], [9.013, 9.824, 17.849], [2.044, 9.667, 17.322], [9.893, 3.416, 14.539], [5.07, 7.07, 14.577], [8.435, 6.04, 12.396], [0.535, 0.585, 13.341], [4.846, 9.002, 12.574], [9.207, 2.845, 16.041], [0.842, 0.274, 14.96], [0.128, 9.78, 19.915], [6.568, 9.644, 14.971], [3.401, 7.679, 14.794], [6.66, 7.886, 14.909], [4.954, 6.027, 16.457], [2.354, 0.171, 15.791]]}, "structure_after_r2SCAN": {"cell_angstrom": [10.5, 10.5, 29.0], "elements": "Si O O Si O O O O O O O O O O Si O O O O Si O Si O Si O O O Si O O Si O Si Si O O O O O Si O O Si Si Si Si Si O O O O O O Si Si O O O Si Si Si Si O O O O O O Si Si O O O O O Hf O O Hf Hf O O O Hf Hf O Hf O Hf O O Hf O O O O O O O O O O Hf Hf O Hf O Hf Hf Hf O O Hf O O O O O O O O Hf O O O O O O Hf O O Hf O Hf Hf O Hf O Hf Hf Hf O O O O O O Al O O O Al O Lu Al O O O O O Al Al Lu Al", "tags": "01100000110010110111111101010010011001101110101111100110110000110000011012222112121222122211122222122121112111112111221112112121122211112221212211111111111111111111", "positions_angstrom": [[5.218, 5.362, 8.128], [1.197, 6.075, 11.704], [7.887, 3.75, 9.243], [4.324, 3.213, 6.239], [1.137, 1.319, 6.055], [6.629, 0.207, 6.257], [0.399, 10.289, 8.209], [4.559, 6.758, 7.569], [2.329, 4.324, 10.223], [2.515, 4.162, 13.014], [2.836, 3.386, 5.597], [2.194, 7.564, 6.785], [0.979, 8.227, 9.97], [7.838, 1.337, 8.375], [1.406, 3.22, 9.461], [8.952, 5.892, 10.258], [4.456, 1.588, 6.368], [9.159, 9.363, 9.997], [6.362, 6.753, 11.717], [8.96, 2.347, 12.59], [5.439, 5.392, 9.689], [4.518, 9.709, 9.503], [3.71, 0.011, 10.658], [5.424, 2.547, 11.706], [0.028, 6.51, 5.637], [9.966, 10.316, 12.397], [10.154, 7.907, 7.79], [1.0, 7.668, 11.489], [5.563, 3.87, 5.363], [4.366, 4.037, 7.662], [2.602, 4.732, 14.585], [4.326, 9.26, 6.416], [7.028, 4.199, 6.065], [9.183, 4.75, 9.195], [2.078, 8.488, 12.284], [3.38, 8.829, 8.781], [7.637, 2.713, 6.273], [5.68, 8.764, 10.108], [3.893, 2.547, 11.172], [1.472, 2.885, 6.334], [3.849, 5.927, 11.649], [7.554, 9.051, 11.983], [6.106, 8.416, 11.633], [0.607, 7.782, 6.467], [2.468, 5.068, 11.659], [0.201, 0.11, 6.588], [9.12, 9.222, 11.629], [5.862, 4.138, 11.962], [7.94, 1.603, 13.54], [9.044, 3.972, 13.156], [2.363, 0.661, 12.562], [1.792, 2.91, 7.925], [9.182, 0.542, 6.276], [5.355, 5.528, 11.271], [7.734, 2.234, 9.735], [9.522, 5.233, 7.686], [6.307, 1.985, 10.465], [1.604, 1.806, 10.275], [10.381, 8.952, 9.022], [7.81, 1.194, 6.773], [5.103, 0.162, 6.809], [3.623, 8.076, 7.356], [10.406, 3.731, 9.585], [8.787, 2.058, 11.008], [5.194, 0.178, 8.417], [0.514, 9.245, 5.752], [6.644, 5.122, 7.36], [0.252, 3.848, 5.86], [9.777, 5.136, 6.099], [2.86, 1.322, 11.141], [10.512, 2.158, 13.214], [8.309, 4.967, 5.377], [0.725, 4.866, 19.978], [5.98, 8.398, 21.803], [5.981, 5.679, 21.618], [2.483, 6.934, 23.2], [2.482, 5.68, 21.618], [2.39, 1.898, 16.757], [9.378, 5.599, 19.455], [5.978, 1.678, 23.192], [5.968, 9.35, 18.022], [4.228, 0.385, 23.556], [4.33, 9.652, 19.942], [7.729, 9.516, 22.089], [0.73, 4.271, 22.106], [2.477, 3.154, 21.81], [3.978, 8.498, 18.273], [7.726, 2.826, 23.626], [9.477, 1.678, 23.194], [9.48, 3.157, 21.813], [5.366, 1.612, 12.988], [4.35, 2.497, 16.779], [9.925, 7.816, 12.008], [7.729, 8.08, 23.622], [2.473, 0.43, 21.605], [9.484, 5.685, 21.624], [9.476, 0.432, 21.605], [2.482, 8.4, 21.802], [9.855, 7.274, 18.393], [0.728, 2.825, 23.627], [5.978, 0.428, 21.604], [4.371, 0.911, 15.594], [4.23, 4.268, 22.098], [0.832, 3.119, 17.29], [10.556, 1.926, 18.641], [6.043, 5.319, 19.548], [4.231, 8.082, 23.621], [2.577, 5.522, 19.444], [6.342, 0.925, 14.617], [0.744, 8.765, 18.245], [7.784, 4.309, 19.972], [4.234, 4.462, 20.006], [5.981, 6.932, 23.201], [3.904, 4.228, 15.488], [7.748, 9.714, 19.916], [4.924, 1.736, 18.48], [7.726, 0.384, 23.561], [4.233, 5.637, 23.573], [4.749, 6.609, 18.665], [9.458, 4.39, 17.889], [2.615, 6.324, 14.472], [4.231, 9.517, 22.085], [2.216, 7.476, 18.943], [2.268, 4.404, 17.856], [7.731, 5.637, 23.579], [3.88, 7.517, 16.54], [9.481, 8.403, 21.811], [7.737, 1.579, 18.755], [7.913, 3.071, 17.454], [5.98, 3.153, 21.807], [0.738, 5.638, 23.582], [2.476, 1.678, 23.193], [6.546, 2.306, 16.088], [5.923, 0.332, 19.43], [7.843, 8.34, 18.177], [7.113, 7.288, 16.625], [0.732, 9.519, 22.087], [0.725, 0.384, 23.562], [9.483, 6.935, 23.207], [9.437, 0.538, 19.453], [7.73, 4.271, 22.104], [3.261, 9.311, 14.55], [4.228, 2.826, 23.622], [0.735, 8.081, 23.62], [8.152, 7.012, 14.024], [7.523, 6.796, 19.392], [6.274, 4.37, 17.673], [3.315, 9.566, 12.809], [1.163, 4.112, 15.182], [9.417, 9.743, 17.835], [2.426, 9.616, 17.333], [10.194, 3.392, 14.506], [5.394, 7.043, 14.573], [8.588, 5.992, 12.37], [0.709, 0.53, 13.391], [4.941, 8.964, 12.556], [9.531, 2.808, 16.007], [1.11, 0.294, 15.004], [0.538, 9.709, 19.9], [6.87, 9.61, 14.93], [3.725, 7.643, 14.816], [6.969, 7.865, 14.914], [5.318, 5.966, 16.454], [2.645, 0.148, 15.815]]}, "run_times": ["melt and quench of 2 cells with the learned potential PET-MAD, 64 runs (164 atoms): 2,126 to 6,002 s each on 4 vCPUs (AMD EPYC, Intel Xeon).", "r²SCAN relaxation, 128 runs (164 atoms): 113 to 1,000 s each on 16 vCPUs (AMD EPYC, Intel Xeon).", "HSE06 single point, 4 runs (164 atoms): 379 to 558 s each on 16 vCPUs (AMD EPYC)."]}